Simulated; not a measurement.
{"material": "amorphous Si₂₉Ge₁₁Te₆₀", "family": "selector and phase-change alloys", "design": {"base": "Te", "second": "Ge", "second_percent": 11, "third": "Si", "third_percent": 29, "fourth": null, "fourth_percent": 0}, "nominal_atomic_percent": {"Ge": 11.0, "Si": 29.0, "Te": 60.0}, "method": "A learned potential (a NEP) cooled 6 melts of about 100 atoms (starting temperature 1200 K) at 0.7 K/ps, under 0.3 GPa, and another, PET-MAD, annealed them. r²SCAN+rVV10 then relaxed each glass's atoms and volume at 0 K. The melts were cooled under a load, which was chosen to bring six trial glasses near their measured densities. So fast a quench leaves more disorder than a real glass has, and the composition may really crystallise or unmix. The cells were relaxed in r²SCAN+rVV10 at one k-point, without spin, first by VASP and then more tightly by our DFT code, which moved a cell's atoms by up to 1.73 Å. The density, the neighbours, the spectrum and HSE06's levels are our DFT code's, of the cells as it left them. The moduli, the formation energy and any dielectric constant are VASP's, of the cells as VASP had left them. A cell counts as relaxed if no force is over 0.15 eV/Å. A learned potential proposes how the ions follow a strain or a field, and directions in which it slides are pinned. That can leave one cell's modulus a fifth too high. The moduli are Voigt's averages, an upper bound. Neighbours are counted within 0.4 Å of the sum of their covalent radii but not across four-membered rings, and their means are over the atoms. The mean bond length averages each kind of bond's median. The formation energy is from the elements' crystals and molecules, whose runs had their own cutoff and k-meshes, with no correction. The electrons' responses are plain r²SCAN's. The spectrum is our DFT code's, of independent electrons on a 2×2×2 mesh, with the empty bands raised by HSE06's shift. Tauc's line is fitted where α is 100,000 to 400,000 per cm. The index is at 1550 nm, from that spectrum alone. The index leaves out the defects' absorption, below the Tauc gap or under 0.25 eV in r²SCAN. From that cut up to the foot of the range of Tauc's fit, or to 0.2 eV above the cut if that is higher, ε₂ is capped by a curve of Tauc's form, (1 − cut/E)², which is scaled to meet the spectrum there, so that ε₂ falls to zero with no step. That shape is a choice. The index's standard error holds the cut and the cap still. A nearly gapless cell's index can be a fifth from the others'. The gap between a cell's HSE06 levels is left out where its gap at Γ in r²SCAN+rVV10 is under 0.25 eV, as such a cell may have a lower state with spin. In plain r²SCAN the mean gap of the cells whose HSE06 gaps are given is 0.65 eV at Γ, but 0.58 eV on the spectrum's mesh, so a gap at Γ can overstate a cell's band gap.", "check_against_measurements": {"summary": "Against measurements on chalcogenide films and glasses, this method's mean error, and its root-mean-square error in a change, were: density 3% low and 4% (32 cases, and 1 with no value); Young's modulus 14% low and 20% (32 cases); index 7% high and 11% (18 cases); dielectric constant κ 4% high and 24% (8 cases, and 2 with no value); Tauc gap 22% low and 29% (27 cases). Over amorphous materials of all sorts, they were 1% high and 2% for 50 bond lengths, and 1% high and 13% for 53 coordination numbers. Between like materials the Tauc gap did no better than predicting no change. There were too few cases to judge dielectric constant κ. No formation energy or thermal conductivity was compared. The check didn't have the cap on the spectrum, or our DFT code's relaxation, spectra and levels, so the errors with those are untested.", "properties": {"density": {"bar": "met", "least_change_taken_as_resolved": "10%"}, "Young's modulus": {"bar": "missed, with an error in a change of 20%, against a bar of 13% and 44% for predicting no change", "least_change_taken_as_resolved": "22%"}, "refractive index": {"bar": "missed, with an error in a change of 11%, against a bar of 3.5% and 22% for predicting no change", "least_change_taken_as_resolved": "13%"}, "mean bond length": {"bar": "missed, with an error in a change of 2.7% among films, against a bar of 2% and 22% for predicting no change", "least_change_taken_as_resolved": "4%"}, "mean coordination number": {"bar": "missed, with an error in a change of 13% (15% among films), against a bar of 10% and 69% for predicting no change", "least_change_taken_as_resolved": "17%"}}, "failed": {"Tauc gap, between like materials": "an error in a change of 29%, against a bar of 9% and 24% for predicting no change"}}, "density_g_per_cm3": {"mean": 4.464, "standard_error": 0.029, "cells": 6}, "youngs_modulus_gpa": null, "refractive_index": {"mean": 3.05, "standard_error": 0.039, "cells": 6}, "static_dielectric_constant": {"mean": 11.714, "standard_error": 0.845, "cells": 3}, "tauc_gap_ev": {"mean": 1.111, "standard_error": 0.06, "cells": 6}, "mean_coordination": {"mean": 2.803, "standard_error": 0.006, "cells": 6}, "mean_bond_length_angstrom": {"mean": 2.547, "standard_error": 0.006, "cells": 6}, "formation_energy_ev_per_atom": {"mean": 0.029, "standard_error": 0.004, "cells": 6}, "reuss_lower_bound_on_youngs_modulus_gpa": null, "neighbours": {"Ge": {"Ge": {"number": 0.212, "median_distance_angstrom": 2.522}, "Si": {"number": 0.47, "median_distance_angstrom": 2.418}, "Te": {"number": 2.879, "median_distance_angstrom": 2.661}}, "Si": {"Ge": {"number": 0.178, "median_distance_angstrom": 2.418}, "Si": {"number": 0.874, "median_distance_angstrom": 2.363}, "Te": {"number": 2.948, "median_distance_angstrom": 2.528}}, "Te": {"Ge": {"number": 0.528, "median_distance_angstrom": 2.661}, "Si": {"number": 1.425, "median_distance_angstrom": 2.528}, "Te": {"number": 0.133, "median_distance_angstrom": 2.804}}}, "spectrum": {"note": "Near and below the gap it includes the defect states that so fast a quench leaves. There one cell's transition can dominate, and so coarse a mesh can exaggerate it. Points that those lowest transitions dominate are left out.", "photon_energy_ev": [0.1, 1.1, 1.6, 2.1, 2.6, 3.1, 3.6, 4.1], "epsilon_2": [0.0, 1.047, 2.625, 4.867, 7.265, 8.428, 9.465, 10.163]}, "each_cells_hse06_gap_between_levels_at_gamma_ev": [1.146, 1.01, null, 1.241, 0.808, 0.594], "hse06_shift_of_the_spectrum_ev": 0.369, "each_cells_refractive_index": [2.891, 3.053, 3.191, 3.021, 3.071, 3.067], "notes_on_the_results": {"why_null": "Values of youngs_modulus_gpa and reuss_lower_bound_on_youngs_modulus_gpa that aren't known to be sound are left out.", "remarks": ["Cell 3 gave no response to a field. As VASP had left it, its gap in r²SCAN is under 0.25 eV, which is too narrow for a finite field.", "HSE06's highest filled and lowest empty levels at Γ may be a defect's.", "HSE06's shift is how much further apart it puts the six levels on each side of the gap, on average, than r²SCAN does.", "Tauc's line is fitted to the cells' mean r²SCAN spectrum of independent electrons, raised by HSE06's shift, where α is 100,000 to 400,000 cm⁻¹.", "The cells that have a spectrum have a mean density of 4.464 g/cm³.", "The index depends on the place and the shape of its cut. With a linear ramp from 0.2 eV below the cut to 0.2 eV above it, in place of the cap, it would be 3.114."]}, "run_times": ["melt and quench on a learned NEP in LAMMPS, and an anneal on PET-MAD-S 1.6, 6 runs (100 atoms): 627 to 653 s each on 4 vCPUs (Intel Xeon).", "r²SCAN+rVV10 relaxation in our DFT code, 6 runs (100 atoms): 76 to 120 s each on 8 vCPUs (AMD EPYC).", "r²SCAN optical spectrum and HSE06 levels in our DFT code, 6 runs (100 atoms): 111 to 143 s each on 16 vCPUs (AMD EPYC)."]}